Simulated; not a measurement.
{"formula": "CsBa2I5", "space_group": "Immm", "property": "band gap", "method": {"name": "HSE06, without phonons or spin–orbit coupling, but for the values that name the coupling", "program": "dft"}, "notes": ["HSE06's band edges were sought on its k-mesh, at points where the ground state's bands lie at or near their edges, and where its own levels pointed to a narrower gap. So a place that symmetry doesn't fix is usually taken from those bands, and is only rough.", "The change that spin–orbit coupling makes to the gap is from HSE06 made self-consistent with it.", "Coordinates of k are in the reciprocal axes of the conventional cell."], "values": {"band_gap_eV": 4.07, "gap_type": "indirect", "valence_top_at": "near k = (0, 0.32, 0)", "conduction_bottom_at": "zone-boundary point k = (0, 0, 1)", "least_direct_gap_eV": 4.17, "least_direct_gap_at": "zone-boundary point k = (0, 0, 1)", "band_gap_with_spin_orbit_eV": 3.81, "least_direct_gap_with_spin_orbit_eV": 3.91}, "structure": {"cell": {"a": 5.069, "b": 8.605, "c": 17.673}, "sites": [["Cs", "2a", 0, 0, 0], ["Ba", "4j", 0.5, 0, 0.3113], ["I", "2d", 0.5, 0, 0.5], ["I", "8l", 0, 0.2668, 0.3516]], "relaxed_in": "r²SCAN+rVV10", "starting_structure": "a calculated one from the Alexandria database"}, "ground_state": {"method": "r²SCAN+rVV10", "program": "dft", "energy_above_hull_meV_per_atom": 57, "band_gap_eV": 3.42, "band_gap_with_spin_orbit_eV": 3.2, "magnetic_order": "none"}, "notes_on_the_results": {"notes": ["The remaining notes are on the crystal's structure and ground state.", "The crystal lies 57 meV per atom above another structure of this formula, one built by analogy with a form of CsSr₂I₅, in space group P2_1/c."], "on_the_method": {"known_error": "In our tests on ten ionic halides to which it gave 4 to 6 eV, HSE06 was 1.1 to 2.6 eV narrower than the measured band gap."}}, "run_times": {"this_property": ["HSE06 single point with band energies, 2 runs (8 atoms): 11 s (15 k-points, bands at 2 k-points) and 17 s (16 k-points, bands at 4 k-points) on 16 vCPUs (AMD EPYC).", "HSE06+SOC single point with band energies (8 atoms, 15 k-points, bands at 2 k-points): 1.8 min on 16 vCPUs (Intel Xeon).", "Together these used 36 vCPU-minutes."]}}